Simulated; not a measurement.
{"formula": "AgFeF5", "space_group": "C2/c", "property": "magnetic ordering temperature, exchange couplings and magnons", "method": {"name": "r²SCAN+U (U = 2.5 eV on Fe) fit to collinear orders' energies, with a classical Monte Carlo", "program": "The DFT code and UppASD 6.0.2", "known_error": "On oxides and fluorides with a U it was mostly too low, and came within a quarter of the measured ordering temperature for 7 of 9 in our first test but only 1 of 11 in a second, where it gave 0.1 to 2 times the measured one, and it was far too high for a ferromagnetic iodide."}, "notes": ["The couplings are from the energies of collinear orders, with the relaxed crystal held. 24 runs were made, in cells of up to 28 atoms. The k-meshes have 24 to 45 points.", "In a ferrimagnet the Curie–Weiss temperature describes only the susceptibility far above the transition, and says little about the transition itself.", "The Curie–Weiss temperature is much rougher than an ordering temperature, and can have the wrong sign where couplings compete.", "A coupling's neighbours are the number of such pairs that an atom of its first site has, on average.", "With a U the couplings and magnons may still be too strong. Classical spins order too low, which can hide that in the temperature.", "The remaining notes are on the crystal's structure and ground state.", "r²SCAN+U can choose the wrong magnetic order, or give one to a crystal that really has none."], "caution": "The crystal's structure or ground state is in some doubt; see the notes after the results.", "structure": {"cell": {"a": 6.214, "b": 8.904, "c": 7.396, "beta": 100.06}, "sites": [["Ag", "4e", 0, 0.3774, 0.25], ["Fe", "4a", 0, 0, 0], ["F", "4e", 0, 0.9284, 0.25], ["F", "8f", 0.0548, 0.2003, 0.436], ["F", "8f", 0.1877, 0.4685, 0.9343]], "relaxed_in": "r²SCAN+U (U = 2.5 eV on Fe)", "starting_structure": "a calculated one from the Alexandria database"}, "values": {"curie_temperature_K": 177, "mean_field_temperature_K": 409, "curie_weiss_temperature_K": -295, "model_keeps_the_order": true, "magnon_bandwidth_meV": 257, "spin_wave_stiffness_meV_Å2": 87, "exchange_stiffness_pJ_per_m": 1.4, "mean_spins_with_what_they_induce_μB": {"Ag": 1.0, "Fe": 5.0}, "chief_couplings": [{"pair": "Ag–Fe", "distance_Å": 3.5, "neighbours": 2, "spins": "opposed", "J_meV": -15.6}, {"pair": "Ag–Fe", "distance_Å": 3.84, "neighbours": 2, "spins": "opposed", "J_meV": -47.7}, {"pair": "Ag–Fe", "distance_Å": 6.49, "neighbours": 2, "spins": "opposed", "J_meV": -1.0}, {"pair": "Fe–Fe", "distance_Å": 3.7, "neighbours": 2, "spins": "parallel", "J_meV": -17.7}, {"pair": "Fe–Fe", "distance_Å": 5.43, "neighbours": 2, "spins": "parallel", "J_meV": -2.7}, {"pair": "Fe–Fe", "distance_Å": 6.21, "neighbours": 2, "spins": "parallel", "J_meV": 8.9}, {"pair": "Fe–Fe", "distance_Å": 6.26, "neighbours": 4, "spins": "parallel", "J_meV": -1.1}, {"pair": "Ag–Ag", "distance_Å": 4.29, "neighbours": 2, "spins": "parallel", "J_meV": -4.6}, {"pair": "Ag–Ag", "distance_Å": 6.21, "neighbours": 2, "spins": "parallel", "J_meV": -5.0}]}, "ground_state": {"method": "r²SCAN+U", "program": "dft", "energy_above_hull_meV_per_atom": 73, "magnetic_order": "ferrimagnetic"}, "notes_on_the_results": {"notes": ["They are fitted to E = −Σ J e·e over pairs of unit vectors, so a positive J favours parallel spins. There are 16 couplings, out to 6.5 Å, which take in those of longer bonds. Of the couplings, 7 are too small to tell from none, and taken as none. The fit misses the energies by 0.57 meV per spin, where those energies span 130 meV per spin. Divalent silver is like divalent copper, for which KCuF₃ came out over four times too warm, and it has hardly been tested here.", "All of one atom's couplings add up to: Ag +110, Fe +102 meV. In such a sum each counts as positive where it favours this order. In the model, parallel spins lie 129 meV per spin above this order, with the structure held.", "In the model this order is stable against every small turn, so no spiral, canting or other order lies lower.", "The magnons are from linear spin-wave theory without anisotropy. Their stiffness is the geometric mean of three principal values that run from 49 to 210 meV Å².", "With the same couplings, quantum spins that all had one S would have mean-field and Curie–Weiss temperatures (S + 1)/S times as large as these classical ones. But the model's moments differ in size, and if the real spins do too, no such factor holds.", "The remaining notes are on the crystal's structure and ground state.", "Another structure of this formula, one built by analogy with a form of AgCoF₅, in space group C2/c too but with its atoms arranged differently, lies 54 meV per atom below the crystal.", "The crystal has moments on Ag, which has no U, and in our tests on such compounds the gap in r²SCAN+U was typically a third of HSE06's."]}, "run_times": {"this_property": ["r²SCAN+U single point, 5 runs (14 atoms, 45 k-points, spin-polarised): 16 to 28 s each on 4 vCPUs (AMD EPYC), summing to 1.7 min.", "r²SCAN+U single point, 19 runs (28 atoms, spin-polarised): from 6 s (24 k-points) to 24 s (36 k-points) on 16 vCPUs (AMD EPYC), summing to 4.4 min.", "UppASD, classical Heisenberg Monte Carlo temperature scan with the model's ground state and spin waves (4 spins and 26 couplings per cell, supercells of some thousands of spins): 24 s on 16 vCPUs (AMD EPYC).", "Together these used 84 vCPU-minutes."]}}